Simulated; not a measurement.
{"formula": "NbTe2", "space_group": "Fmm2", "property": "electric field gradients and quadrupole couplings", "method": {"name": "r²SCAN+rVV10", "program": "dft", "known_error": "In our tests on 74 crystals, none a known magnet or with a U, 83 quadrupole couplings lay typically 10% from the measured ones, but small ones can be far off, and in four salts with nearly degenerate d orbitals Fe's Mössbauer splittings were mostly 1.6 to 3 times too large."}, "notes": ["The gradients are for atoms at rest. Vzz is the tensor's principal value of largest size. A coupling is the size of eQVzz/h, for the isotope's tabulated quadrupole moment Q (Stone, IAEA, INDC(NDS)-0833, 2021).", "Spin–orbit coupling is left out, which can move the gradients at and beside Te. In our tests it moved some heavy elements' by next to nothing, and Bi's in Bi₂Se₃ by over half.", "The gradients are those of the magnetic state, whose order, uneven filling of the orbitals or slight distortion can give a site a gradient or an asymmetry that the structure's symmetry forbids. Where it makes a site's atoms differ, the largest is given. An NQR line leaves out the hyperfine field of that order, which would split it.", "The remaining notes are on the crystal's structure and ground state.", "r²SCAN+rVV10 can give a metal moments that are too large, or that the real one lacks, and can choose the wrong order."], "caution": "Some of these results are doubtful; see the notes after them.", "values": {"sites": {"Nb": {"Vzz_1e21_V_per_m2": -7.66, "asymmetry": 0.01, "Vzz_axis": "along b", "isotope": "93Nb", "quadrupole_coupling_size_MHz": 59.3, "highest_NQR_line_MHz": 9.88}, "Te": {"Vzz_1e21_V_per_m2": -11.1, "asymmetry": 0.02}}}, "structure": {"cell": {"a": 3.721, "b": 14.172, "c": 6.39}, "sites": [["Nb", "4a", 0, 0, 0], ["Te", "8c", 0, 0.1285, 0.3344]], "relaxed_in": "r²SCAN+rVV10", "starting_structure": "a calculated one from the Alexandria database"}, "ground_state": {"method": "r²SCAN+rVV10", "program": "dft", "energy_above_hull_meV_per_atom": 11, "magnetic_order": "ferromagnetic", "kind_of_order_is_decided_in_this_method": false}, "notes_on_the_results": {"notes": ["By Löwdin's projections, Nb's d orbitals hold 4.27 electrons, and dxy + dx²−y² − (dxz + dyz)/2 − dz² is −0.08, with z along the axis of Vzz. These counts move charge from anions to cations, so they compare only between sites with like neighbours, and to about 0.03 electron. A positive imbalance makes Vzz more positive, but uneven p orbitals, which aren't counted, often outweigh it.", "At Te, a coarser mesh of k-points may change the gradient by up to a quarter, or by 0.04 × 10²¹ V/m² where it is small.", "The remaining notes are on the crystal's structure and ground state.", "The crystal lies 11 meV per atom above another structure of this formula, a measured one (COD 2310357) in space group C2/m.", "The magnetic order is undecided, since the lowest states are too close to rank with confidence."]}, "run_times": {"this_property": ["r²SCAN+rVV10 single point with electric field gradients, 2 runs (3 atoms, spin-polarised): 91 s (4,608 k-points) and 1.8 min (12,000 k-points) on 16 vCPUs.", "r²SCAN+rVV10 single point (3 atoms, 3,200 k-points, spin-polarised): 30 s on 16 vCPUs (AMD EPYC).", "Together these used 61 vCPU-minutes."]}}